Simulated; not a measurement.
{"property": "binding of a point defect to a dislocation", "host": "AlAs", "host_structure": "zinc-blende", "dislocation": "90° Shockley partial", "burgers_vector": "1/6⟨112⟩, 2.32 Å long", "line": "⟨110⟩", "glide_plane": "{111}", "core": "Al core", "form": "glide set, with the double-period reconstruction", "defect": "Al vacancy", "series": ["Substitutes for Al, and its vacancy, at the 90° Shockley partial (Al core; double period) in AlAs, by defect", "Al vacancy at the dislocations of AlAs, by dislocation"], "definition": "The defect's energy in the perfect crystal less that at its best place found at the core, each over the same cell without it, so that a positive value means attraction. The defect is defined by the atoms added and removed, and may take any shape. The main value has the Fermi level at the middle of each method's own gap, and on each side the charge that HSE06 makes stable there, among those found. The cores' own bands keep their filling.", "cell": "A periodic cell of 576 atoms, 16.1 Å long along the line, has two straight dislocations of opposite sign, joined by a ribbon of intrinsic stacking fault. Each lies 20 Å from the nearest other, and the cell was strained to cancel its mean stress, except along the line. The two cores are chemically unlike, and can carry opposite charges, which shifts each one's electrostatic potential. One dislocation takes the defect.", "method": "Plane-wave PAW DFT in our DFT code, at 0 K, with no vibrations or spin–orbit coupling. Every run has a cutoff of 330 eV (the middle of its fade, and below the program's default for many elements), with our DFT code's larger frozen core for As, and Gaussian smearing of 0.01 eV. r²SCAN relaxed the structures, at its own lattice. The values in HSE06 and a dielectric-dependent r²SCAN hybrid (12.1% exact exchange, which is 1/ε∞ in r²SCAN) are single points on those. Each supercell's energy follows our DFT code's search for lower electronic states, magnetic ones included. The reference is a perfect supercell of 576 atoms with the same length along the line. Forces are under 0.02 eV/Å, at the k-point (¼, ¼, ¼). Charged cells have Kumagai and Oba's correction, with r²SCAN's static permittivity (a mean of 10.3), and the two cells are aligned by the potential at the atoms farthest from the cores. A charge counts only where our own test finds its carriers bound to the defect, and not spread through the cell or along a core. A carrier that only a hybrid's own relaxation would trap is missed.", "search": "At the core the learned potential PET-MAD made 64 relaxations, from unlike sites and from random leaps. At each charge of the main search another learned potential relaxed 44 starts. In 152 more in all, a neighbour had filled the vacancy. DFT relaxed 35 structures: the lowest of those and some sites picked for their strain or bonding, and at other charges its own lowest and some with a bond opened. The perfect crystal was searched likewise, with 21 in DFT.", "known_errors": "This kind of calculation missed its small check against measurements. In Si, r²SCAN binds neutral O 44% and neutral B 90% more strongly than measured, and neutral Au 53% more weakly, though measurements average over sites. A weaker check of sites, mostly against images of nitride alloys, passed with 9 of 10: in eight cases in GaN, AlN and diamond (four from one experiment) r²SCAN puts the solute on the observed side of the core, as its size alone would, and in GaN it picks the dislocation that gathers more Al, but not the one that gathers more Mg. Binding energies in other hosts, and the charge levels, are unchecked. In 15 repeats, a cell with 1.8 times the atoms changed r²SCAN's binding by 0.025 eV (3%) on average, and by up to 0.08 eV (20%) for a charged dopant in GaAs. In 5, a longer line changed it by 0.016 eV (1%) on average. In 29 random cases, two searches from different seeds, one twice as wide and neither with exchanges of atoms, gave main values within 0.05 eV in 25. For a vacancy and an interstitial in SiC they differed by 0.6 and 0.7 eV (19 and 66%). In 6 cases the energy at some charge differed by over 0.1 eV, so the other charges and the levels are less sure. On 67 bindings in 14 semiconductors, r²SCAN in VASP differed by 0.024 eV (2%) on average, and at most by 0.18 eV (43%), for Cu in InP. That leaves out five in which VASP ended in another spin state, and those in which it gave no value. In 58 tests of r²SCAN, PBEsol and RPBE on small cells, these settings gave forces within 0.5% of those at 600 eV with the default cores.", "doubts": ["A charged defect's binding here includes the electrostatic potential of a charged line, which depends on the distance to the other core, and in a real crystal on its screening."], "charge": {"at_the_core": 1, "in_the_perfect_crystal": -2}, "binding_energy_eV": {"r²SCAN": 3.27, "HSE06": 3.57, "dielectric-dependent r²SCAN hybrid": 3.45}, "agreement": "All find attraction. They span 0.30 eV, or 9% of their mean size.", "by_charge": {"+3": {"r²SCAN at the core": "3 As at 2.12–2.43 Å from the defect's middle, 0.0 μB, but not stable while the clean core is neutral, so the core itself may hold these carriers", "r²SCAN in the perfect crystal": "1 As at 2.28 Å from the defect's middle, 0.0 μB"}, "+2": {"r²SCAN at the core": "3 As at 2.16–2.41 Å from the defect's middle, 1.0 μB, but not stable while the clean core is neutral, so the core itself may hold these carriers", "r²SCAN in the perfect crystal": "1 As + 3 Al at 2.29–2.66 Å from the defect's middle, 1.0 μB"}, "+1": {"r²SCAN at the core": "3 As at 2.16–2.48 Å from the defect's middle, 0.0 μB", "r²SCAN in the perfect crystal": "3 Al + 1 As at 2.18–2.37 Å from the defect's middle, 0.0 μB", "binding_eV": {"r²SCAN": 4.23, "HSE06": 4.09}}, "0": {"r²SCAN at the core": "3 As + 1 Al at 2.03–2.48 Å from the defect's middle, 1.0 μB", "r²SCAN in the perfect crystal": "4 As at 2.41–2.43 Å from the defect's middle, 3.0 μB", "binding_eV": {"r²SCAN": 3.08, "HSE06": 3.16}}, "−1": {"r²SCAN at the core": "3 As + 1 Al at 2.03–2.44 Å from the defect's middle, 0.0 μB", "r²SCAN in the perfect crystal": "4 As at 2.22–2.51 Å from the defect's middle, 2.0 μB", "binding_eV": {"r²SCAN": 2.2, "HSE06": 2.26}}, "−2": {"r²SCAN at the core": "changes the other dislocation's bonds, probably by passing carriers to it", "r²SCAN in the perfect crystal": "4 As at 2.24–2.47 Å from the defect's middle, 1.0 μB"}, "−3": {"r²SCAN at the core": "changes the other dislocation's bonds, probably by passing carriers to it", "r²SCAN in the perfect crystal": "4 As at 2.24 Å from the defect's middle, 0.0 μB"}}, "charge_levels": {"about": "Transitions between the charges that count, in eV above the perfect crystal's valence edge, so with no shallow, hydrogen-like ones. HSE06 has only the charges that r²SCAN makes stable, or nearly so, in or near its gap, at the core or in the crystal. The core's are given only within the window in which the clean core stays neutral, as judged by the clean array's bands and by opening a bond to trap two carriers. Here it's narrowed by a deeper trap, which separate runs found by relaxing a guest's charged form without the guest.", "r²SCAN": {"crystal's_gap": 1.81, "in_the_perfect_crystal": {"+3/+1": 0.27, "+1/0": 0.34, "0/−1": 0.56, "−1/−2": 0.85, "−2/−3": 1.19}, "window": [0.81, 1.29], "at_the_core": "none found", "binding_eV_with_the_Fermi_level_at_the_window's_ends": [3.52, 2.02]}, "HSE06": {"crystal's_gap": 2.09, "in_the_perfect_crystal": {"+3/+1": 0.5, "+1/−1": 0.79, "−1/−2": 1.03, "−2/−3": 1.37}, "window": [0.97, 1.68], "at_the_core": "none found", "binding_eV_with_the_Fermi_level_at_the_window's_ends": [3.72, 1.35]}}, "structures_in_r²SCAN": {"about": "Of the main states. Atoms are given in Å from the middle of the defect, with z along the line, and at the core y normal to {111}. The crystal's nearest neighbours are 2.46 Å apart.", "clean_core": {"period_ang": 8.03, "in_8.03_ang_of_line": {"rings_of_3_4_5_or_7_atoms": {"5": 4, "7": 8}, "atoms_without_their_four_usual_neighbours": {"Al bonded to 1 Al and 3 As": 4}}, "shortest_and_longest_bonds_ang": {"Al–As": [2.4, 2.6], "Al–Al": [2.57, 2.58]}, "least_and_greatest_bond_angle_deg": [92, 136]}, "at_the_core": {"ang_from_the_core's_middle": 0.9, "side": "the extra half-plane's (compressed)", "clean_site's_Voronoi_volume_percent_over_the_crystal's": 1.8, "clean_site's_neighbours": {"Al": 1, "As": 3}, "electron's_potential_energy_at_the_clean_site_over_the_far_atoms'_eV": 1.01, "nearest_atoms": "3 As at 2.16–2.48 Å from the defect's middle", "ang_off_its_site": 0.56, "host_atoms_that_moved_over_0.3_bonds": 3, "moment_added_to_the_cell_muB": 0.0, "charge_correction_eV": 0.07, "atoms": ["As 0.40 2.12 0.09", "As 0.35 -0.84 2.29", "As 0.52 -0.82 -2.28", "Al -2.05 -0.06 -1.96", "Al -2.16 -0.06 2.03", "As -3.28 -0.95 0.03", "Al 3.06 -0.08 -1.87", "Al -0.54 3.18 -1.86", "Al 3.04 -0.06 2.15", "Al -0.58 3.19 2.00", "Al 0.49 -3.28 -1.99", "Al 0.44 -3.32 2.16", "Al 2.53 3.19 0.10", "As -2.80 2.30 -1.95", "As -2.84 2.32 2.10", "As 4.20 -0.94 0.15"]}, "in_the_perfect_crystal": {"nearest_atoms": "4 As at 2.24–2.47 Å from the defect's middle", "ang_off_its_site": 0.0, "host_atoms_that_moved_over_0.3_bonds": 0, "moment_added_to_the_cell_muB": 1.0, "charge_correction_eV": 0.29, "atoms": ["As 0.03 2.23 0.04", "As -2.10 -0.77 0.04", "As 1.08 -0.77 -1.81", "As 1.16 -0.82 2.02", "Al -1.08 3.21 -1.88", "Al -3.39 -0.05 -1.88", "Al 0.07 -0.05 -3.89", "Al -1.10 3.26 1.91", "Al -3.44 -0.05 1.91", "Al 2.20 3.26 -0.01", "Al -2.34 -3.16 -0.01", "Al 3.37 -0.04 -2.04", "Al 1.16 -3.16 -2.04", "Al 3.45 0.02 1.96", "Al 1.13 -3.27 1.96", "Al -0.03 0.02 3.99"]}}, "run_times": ["r²SCAN relaxation of the host alone in the dipole's cell, with a search for lower electronic states, in our DFT code (576 atoms): 30 s on one H100.", "a search of a defect's sites and shapes, with the learned potential PET-MAD, 2 runs (576 atoms): 143 to 293 s each on 16 vCPUs (Intel Xeon).", "r²SCAN relaxation of the defect in the dipole's cell, with a search for lower electronic states, in our DFT code, 34 runs (575 atoms): 29 to 183 s each on one H100.", "relaxations with a learned potential, and not DFT, 25 runs (575 atoms): 4 to 18 s each on one shared H100.", "r²SCAN relaxation of the defect in the dipole's cell, with a search for lower electronic states, in our DFT code (575 atoms): 2,336 s on 32 vCPUs (AMD EPYC 9755).", "HSE06 single point of the defect in the dipole's cell, with a search for lower electronic states, in our DFT code, 5 runs (575 atoms): 50 to 52 s each on one H100.", "HSE06 single point of the host alone in the dipole's cell, with a search for lower electronic states, in our DFT code (576 atoms): 49 s on one H100.", "r²SCAN relaxation of carriers that the clean core traps, in the dipole's cell, with a search for lower electronic states, in our DFT code, 2 runs (576 atoms): 29 to 52 s each on one H100.", "HSE06 single point of carriers that the clean core traps, in the dipole's cell, with a search for lower electronic states, in our DFT code (576 atoms): 49 s on one H100.", "dielectric-dependent r²SCAN hybrid single point of the defect in the dipole's cell, with a search for lower electronic states, in our DFT code (575 atoms): 69 s on one H100.", "dielectric-dependent r²SCAN hybrid single point of the host alone in the dipole's cell, with a search for lower electronic states, in our DFT code (576 atoms): 77 s on one H100.", "r²SCAN relaxation of the host alone in the perfect supercell, with a search for lower electronic states, in our DFT code (576 atoms): 24 s on one H100.", "r²SCAN relaxation of the defect in the perfect supercell, with a search for lower electronic states, in our DFT code, 21 runs (575 atoms): 27 to 171 s each on one H100.", "HSE06 single point of the defect in the perfect supercell, with a search for lower electronic states, in our DFT code, 7 runs (575 atoms): 46 to 97 s each on one H100.", "HSE06 single point of the host alone in the perfect supercell, with a search for lower electronic states, in our DFT code (576 atoms): 50 s on one H100.", "dielectric-dependent r²SCAN hybrid single point of the defect in the perfect supercell, with a search for lower electronic states, in our DFT code (575 atoms): 65 s on one H100.", "dielectric-dependent r²SCAN hybrid single point of the host alone in the perfect supercell, with a search for lower electronic states, in our DFT code (576 atoms): 72 s on one H100."]}